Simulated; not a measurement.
{"formula": "Ni7AlP2", "space_group": "I4/mmm", "property": "electric field gradients and quadrupole couplings", "method": {"name": "r²SCAN", "program": "our DFT code", "known_error": "In our tests on 74 crystals, 83 quadrupole couplings of various elements lay typically 10% from the measured ones, and within 25% four times in five, though small ones can be far off."}, "notes": ["The gradients are for atoms at rest. Vzz is the tensor's principal value of largest size. A coupling is the size of eQVzz/h, for the isotope's tabulated quadrupole moment Q (Stone, IAEA, INDC(NDS)-0833, 2021). A site's number counts its element's sites in the structure's order."], "caution": "Some of these results are doubtful; see the notes after them.", "structure": {"cell": {"a": 3.6, "c": 17.542}, "sites": [["Ni", "2a", 0, 0, 0], ["Ni", "4d", 0, 0.5, 0.25], ["Ni", "8g", 0, 0.5, 0.1004], ["Al", "2b", 0, 0, 0.5], ["P", "4e", 0, 0, 0.1719]], "relaxed_in": "r²SCAN", "starting_structure": "a calculated one from the Alexandria database"}, "values": {"sites": {"Ni1": {"Vzz_1e21_V_per_m2": -1.33, "asymmetry": 0.0, "isotope": "61Ni", "quadrupole_coupling_size_MHz": 5.19, "highest_NQR_line_MHz": 2.6}, "Ni2": {"Vzz_1e21_V_per_m2": -0.12, "asymmetry": 0.0, "isotope": "61Ni", "quadrupole_coupling_size_MHz": 0.469, "highest_NQR_line_MHz": 0.234}, "Ni3": {"Vzz_1e21_V_per_m2": 0.47, "asymmetry": 0.83, "isotope": "61Ni", "quadrupole_coupling_size_MHz": 1.85, "highest_NQR_line_MHz": 1.03}, "Al": {"Vzz_1e21_V_per_m2": -0.48, "asymmetry": 0.0, "Vzz_axis": "along c", "isotope": "27Al", "quadrupole_coupling_size_MHz": 1.71, "highest_NQR_line_MHz": 0.514}, "P": {"Vzz_1e21_V_per_m2": 0.82, "asymmetry": 0.0}}}, "ground_state": {"method": "r²SCAN", "program": "our DFT code", "energy_above_hull_meV_per_atom": 9, "magnetic_order": "none"}, "notes_on_the_results": {"notes": ["By Löwdin's projections, Al's p orbital along the axis of Vzz holds 0.93 electrons, and the two across it 0.85 each on average. These counts move charge from anions to cations, so they compare only between sites with like neighbours, and to about 0.03 electron. In our tests an imbalance of under 0.2 electron followed the gradient poorly.", "The gradient at Ni1, Ni2 and Ni3 is less sure than the known error says. In our repeats of gradients over 0.3 × 10²¹ V/m² that passed our other checks, our DFT code's and VASP's sizes differed by over a quarter at 17 of 48 sites of Ni and 12 of 44 of Ir, against 4% of all others.", "At Ni1, Ni2, Ni3 and P, a coarser mesh of k-points may change the gradient by up to a quarter, or by 0.04 × 10²¹ V/m² where it is small.", "Where the asymmetry is near 1, Vzz's sign and axis say little."]}, "run_times": {"this_property": ["Our DFT code, r²SCAN single point with electric field gradients, 2 runs (10 atoms): 14 s (1,944 k-points) and 17 s (3,456 k-points) on 16 vCPUs (AMD EPYC).", "Our DFT code, r²SCAN single point (10 atoms, 800 k-points): 30 s on 4 vCPUs (AMD EPYC).", "Together these used 10 vCPU-minutes."]}}